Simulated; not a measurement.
{"material": "amorphous SiO₂/largely crystalline HfO₂ with an oxide layer of 50% Al and 50% Ge", "family": "dipole layers between amorphous silica and largely crystalline hafnia", "design": {"dopant": "Ge", "codopant": "Al", "share": 50}, "added_cations_1e14_per_cm2": {"Al": 3.63, "Ge": 3.63}, "method": "Learned potentials made this structure. NEP89 quenched the two films, and PET-MAD relaxed them, and then, with every mass set to 25 u, melted the middle of the stack at 5000 K, held it at 3200 K for 4.5 ps, cooled it to 1400 K in 9 ps and then to 100 K, and relaxed it. r²SCAN at 500 eV (PAW, Γ point, dipole correction) then relaxed it for up to 12 steps, towards 0.12 eV/Å. Atoms tagged 0 stayed where the potentials put them, and those tagged 2 moved as one body. The undoped stacks' and crystalline oxides' values were calculated beforehand in the DFT code, with the same PAW files. A threshold shift is the vacuum step of a blank, which is the same stack with a layer of HfO₂, less this stack's.", "check_against_measurements": "This method missed its check: for six elements, differences between mean shifts were 0.32 V off, where 0.25 was allowed and predicting no change gives 0.44. That supports a large change's direction, and not its size. The other quantities are unchecked. Measured with Al alone, in other stacks: +40 mV for each 10¹⁴/cm² (Suarez-Segovia et al., IEEE Electron Device Letters), and +0.12 V for 0.56 nm of its oxide (Zheng et al., IEEE Transactions on Electron Devices, 2022). No measured shift was compared for Ge.", "limits": "There is no silicon channel, gate metal or fixed charge, and the layer was put at the interface by hand. The potentials have no explicit long-range electrostatics. PET-MAD's energies favour large dipoles more than r²SCAN's do, so it probably exaggerates differences between layers. The slab's free faces can set its gap. The melt's height is fixed by an assumed volume for each oxide, which the added thickness mostly repeats.", "note": "This is one small glass. Its step scatters from glass to glass by 0.6 to 1.2 V, depending on the layer, so only the mean of many is a prediction. A state's shares are as the DFT code divides it among the atoms, and another division would give other shares.", "zero_of_the_shifts": "The blank only adds HfO₂ to HfO₂, which should shift nothing, yet its vacuum step lies 0.26 ± 0.05 V from that of the stack with no layer, for an unknown cause. So the zero of these shifts is unsure by about that much, and those from the blank were mostly more negative than the measured ones.", "threshold_shift_of_all_cells_V": {"mean": 0.237, "standard_error": 0.084, "cells": 124, "mean_from_the_stack_with_no_layer": 0.502}, "r2SCAN": {"vacuum_step_hafnia_less_silica_eV": -3.177, "slab_gap_eV": 1.549, "highest_filled_state_shares": {"O": 0.93, "Si": 0.07, "Hf": 0.0, "Ge": 0.0, "Al": 0.0}, "lowest_empty_state_shares": {"O": 0.5, "Si": 0.01, "Hf": 0.34, "Ge": 0.14, "Al": 0.01}, "threshold_shift_V": 1.677, "largest_force_left_eV_per_angstrom": 0.111, "dopants": {"Al": {"effective_coordination_number": 4.1, "oxygen_bond_angstrom": 1.783, "share_of_its_oxygens_on_Si": 0.59, "share_of_its_oxygens_on_Hf": 0.35}, "Ge": {"effective_coordination_number": 3.99, "oxygen_bond_angstrom": 1.783, "share_of_its_oxygens_on_Si": 0.31, "share_of_its_oxygens_on_Hf": 0.56}}, "Si_O_Si_bridges": 40, "oxygens_on_one_Si": 15, "O_O_bonds": 0}, "structure_from_the_learned_potentials": {"cell_angstrom": [10.5, 10.5, 29.0], "elements": "O Si O O O O Si O O O Si O O O Si O O Si O Si O Si O O O Si O Si Si O Si Si O O O O Si O O O O O Si O O O O O Si Si Si Si O O O O O O O O Si O O Si Si Si O O Si O Si O O Hf O Hf Hf Hf Hf O Hf O Hf Hf O O Hf O Hf O Hf O Hf O O Hf O O O Hf O Hf O O O O O O O O O O Hf O O O O O O O O O O O Hf Hf Hf O Hf O O Hf O O O O Hf O Hf O Hf O O O O Ge O Al Al Ge Ge O O O Ge O O O O O Al O O O Al O", "tags": "0101000010011010010001010111010000100011110111101101010110111110100100111122112212211212121122221111122122211221212221111222122111121211122221211111111111111111111111", "positions_angstrom": [[2.121, 7.28, 5.308], [7.242, 10.373, 9.335], [10.264, 1.556, 8.043], [1.914, 1.621, 16.159], [2.691, 8.242, 7.797], [8.355, 8.876, 6.862], [4.831, 10.38, 6.191], [0.05, 10.174, 6.082], [4.17, 3.992, 13.272], [6.27, 8.581, 8.43], [0.687, 0.964, 6.819], [4.137, 9.847, 11.991], [1.435, 2.48, 9.949], [10.127, 7.461, 5.679], [1.764, 6.814, 11.595], [0.096, 8.623, 8.095], [5.405, 4.219, 6.458], [5.827, 7.085, 9.447], [1.073, 3.748, 7.648], [0.381, 2.865, 8.802], [3.674, 9.359, 5.613], [9.29, 4.022, 10.962], [3.021, 3.514, 5.785], [8.518, 9.928, 10.276], [0.8, 4.905, 5.324], [4.693, 2.447, 13.07], [8.353, 7.266, 13.203], [1.357, 3.17, 16.036], [0.868, 6.426, 5.892], [5.874, 6.645, 15.097], [1.425, 3.586, 6.072], [3.498, 0.993, 8.414], [4.831, 1.484, 5.717], [4.603, 10.494, 7.784], [7.386, 0.69, 8.064], [6.742, 6.724, 6.7], [9.913, 8.779, 6.632], [4.023, 2.496, 8.016], [3.383, 0.645, 9.953], [2.142, 2.404, 12.481], [7.949, 0.891, 12.324], [9.228, 5.565, 11.259], [6.857, 8.356, 6.944], [4.698, 7.702, 10.416], [1.945, 5.263, 11.93], [9.63, 3.675, 9.428], [7.13, 6.852, 10.294], [1.055, 6.288, 7.51], [4.447, 8.264, 11.939], [9.876, 8.02, 13.361], [1.317, 7.613, 8.4], [9.157, 0.031, 11.649], [0.813, 2.128, 5.669], [0.486, 7.367, 12.441], [2.126, 0.716, 7.562], [4.894, 1.952, 11.561], [0.055, 0.811, 11.407], [6.137, 9.443, 5.948], [7.881, 3.3, 11.411], [1.543, 7.236, 10.002], [4.62, 0.481, 10.969], [10.399, 3.334, 11.909], [6.294, 2.668, 13.546], [5.452, 5.758, 7.071], [7.716, 2.418, 12.746], [3.242, 7.932, 6.28], [4.287, 6.706, 6.464], [6.0, 10.472, 10.339], [4.372, 2.923, 6.473], [5.309, 5.519, 8.678], [0.942, 2.176, 11.47], [9.524, 9.469, 12.791], [7.784, 1.974, 19.83], [7.685, 5.596, 18.018], [2.524, 3.373, 21.671], [4.275, 4.787, 22.157], [5.9, 4.803, 14.452], [9.519, 3.008, 19.571], [4.274, 10.034, 22.17], [6.029, 5.899, 21.877], [5.972, 7.961, 19.483], [9.523, 3.369, 21.675], [0.774, 4.784, 22.157], [2.407, 3.326, 19.496], [1.794, 4.024, 14.777], [2.524, 0.647, 21.874], [9.391, 8.351, 19.525], [4.273, 8.66, 23.642], [2.549, 8.24, 19.68], [7.77, 3.411, 23.63], [7.697, 0.439, 18.434], [6.149, 6.754, 17.954], [9.525, 2.118, 23.259], [2.524, 8.621, 21.687], [4.271, 3.415, 23.628], [0.775, 10.032, 22.17], [0.893, 4.666, 19.918], [7.731, 8.731, 15.392], [10.324, 8.027, 14.922], [0.57, 5.76, 18.024], [7.915, 9.8, 20.1], [7.776, 4.785, 22.16], [0.774, 6.219, 23.688], [4.655, 0.892, 16.398], [4.275, 0.976, 23.687], [6.021, 3.374, 21.673], [6.022, 8.622, 21.687], [0.793, 2.073, 19.798], [7.698, 4.555, 19.984], [0.775, 0.974, 23.689], [0.777, 3.413, 23.628], [7.896, 7.101, 19.714], [2.525, 7.366, 23.266], [4.256, 4.052, 19.927], [7.78, 6.218, 23.691], [9.524, 0.642, 21.879], [6.026, 0.647, 21.877], [9.492, 4.43, 18.145], [9.389, 6.893, 17.407], [5.73, 1.629, 18.44], [0.748, 9.791, 19.887], [9.526, 5.897, 21.873], [9.522, 8.618, 21.686], [4.274, 6.22, 23.686], [6.142, 3.262, 19.656], [7.773, 10.032, 22.172], [6.025, 2.122, 23.258], [0.339, 9.551, 16.86], [4.305, 0.091, 18.252], [9.588, 1.304, 18.217], [3.993, 1.341, 13.933], [2.525, 2.123, 23.256], [4.133, 9.739, 20.079], [2.523, 5.899, 21.872], [7.485, 1.862, 16.44], [6.036, 9.552, 18.226], [0.976, 0.559, 18.335], [7.775, 0.973, 23.692], [9.526, 7.365, 23.266], [0.775, 8.66, 23.642], [6.026, 7.368, 23.268], [4.115, 7.141, 19.676], [7.77, 8.659, 23.644], [8.693, 9.284, 17.852], [7.717, 4.625, 15.728], [6.863, 7.785, 14.237], [8.77, 2.749, 13.931], [9.259, 8.474, 16.333], [2.348, 4.054, 13.105], [1.728, 8.631, 16.274], [5.764, 2.424, 16.718], [3.067, 7.53, 12.323], [1.741, 3.978, 17.498], [6.438, 3.936, 17.821], [8.595, 3.106, 15.606], [6.666, 5.333, 12.781], [1.742, 6.984, 16.841], [2.646, 9.378, 17.905], [10.233, 3.002, 16.123], [4.9, 3.517, 15.755], [7.744, 6.23, 11.777], [5.803, 8.142, 12.866], [2.886, 1.498, 18.691], [0.733, 7.245, 19.419], [3.232, 0.719, 15.296], [2.75, 9.509, 15.211]]}, "structure_after_r2SCAN": {"cell_angstrom": [10.5, 10.5, 29.0], "elements": "O Si O O O O Si O O O Si O O O Si O O Si O Si O Si O O O Si O Si Si O Si Si O O O O Si O O O O O Si O O O O O Si Si Si Si O O O O O O O O Si O O Si Si Si O O Si O Si O O Hf O Hf Hf Hf Hf O Hf O Hf Hf O O Hf O Hf O Hf O Hf O O Hf O O O Hf O Hf O O O O O O O O O O Hf O O O O O O O O O O O Hf Hf Hf O Hf O O Hf O O O O Hf O Hf O Hf O O O O Ge O Al Al Ge Ge O O O Ge O O O O O Al O O O Al O", "tags": "0101000010011010010001010111010000100011110111101101010110111110100100111122112212211212121122221111122122211221212221111222122111121211122221211111111111111111111111", "positions_angstrom": [[2.121, 7.28, 5.308], [7.04, 10.126, 9.342], [10.264, 1.556, 8.043], [1.557, 1.661, 16.062], [2.691, 8.242, 7.797], [8.355, 8.876, 6.862], [4.831, 10.38, 6.191], [0.05, 10.174, 6.082], [3.917, 3.898, 13.159], [6.27, 8.581, 8.43], [0.687, 0.964, 6.819], [3.858, 9.719, 11.959], [1.369, 2.461, 9.999], [10.127, 7.461, 5.679], [1.633, 6.736, 11.581], [0.096, 8.623, 8.095], [5.405, 4.219, 6.458], [5.774, 7.009, 9.464], [1.073, 3.748, 7.648], [0.381, 2.865, 8.802], [3.674, 9.359, 5.613], [9.189, 3.962, 10.952], [3.021, 3.514, 5.785], [8.308, 9.642, 10.316], [0.8, 4.905, 5.324], [4.503, 2.366, 13.02], [8.249, 7.222, 13.203], [0.989, 3.201, 15.972], [0.868, 6.426, 5.892], [5.703, 6.629, 15.054], [1.425, 3.586, 6.072], [3.498, 0.993, 8.414], [4.831, 1.484, 5.717], [4.603, 10.494, 7.784], [7.296, 0.651, 8.251], [6.742, 6.724, 6.7], [9.913, 8.779, 6.632], [4.023, 2.496, 8.016], [3.276, 0.591, 9.924], [1.905, 2.236, 12.536], [7.771, 0.86, 12.169], [9.169, 5.494, 11.33], [6.857, 8.356, 6.944], [4.6, 7.617, 10.37], [1.687, 5.171, 11.889], [9.616, 3.676, 9.43], [7.084, 6.812, 10.297], [1.055, 6.288, 7.51], [4.3, 8.169, 11.886], [9.739, 8.021, 13.322], [1.317, 7.613, 8.4], [8.965, -0.076, 11.568], [0.813, 2.128, 5.669], [0.407, 7.395, 12.458], [2.126, 0.716, 7.562], [4.772, 1.802, 11.55], [-0.132, 0.686, 11.255], [6.137, 9.443, 5.948], [7.729, 3.323, 11.387], [1.48, 7.224, 10.008], [4.462, 0.333, 10.969], [10.208, 3.171, 11.924], [6.103, 2.673, 13.471], [5.452, 5.758, 7.071], [7.53, 2.362, 12.668], [3.242, 7.932, 6.28], [4.287, 6.706, 6.464], [5.811, 10.215, 10.393], [4.372, 2.923, 6.473], [5.309, 5.519, 8.678], [0.76, 2.034, 11.445], [9.372, 9.484, 12.823], [7.295, 2.005, 19.791], [7.216, 5.63, 17.939], [2.024, 3.376, 21.615], [3.774, 4.79, 22.101], [5.62, 4.792, 14.347], [9.034, 3.028, 19.508], [3.774, 10.037, 22.115], [5.528, 5.902, 21.821], [5.485, 7.981, 19.415], [9.023, 3.372, 21.619], [0.274, 4.788, 22.101], [1.935, 3.372, 19.431], [1.458, 4.023, 14.7], [2.024, 0.65, 21.819], [8.908, 8.376, 19.489], [3.773, 8.664, 23.586], [2.046, 8.3, 19.585], [7.27, 3.415, 23.574], [7.218, 0.467, 18.396], [5.648, 6.751, 17.911], [9.025, 2.122, 23.203], [2.023, 8.624, 21.631], [3.77, 3.418, 23.572], [0.275, 10.036, 22.115], [0.412, 4.693, 19.87], [7.489, 8.788, 15.259], [10.146, 8.056, 14.933], [0.111, 5.799, 17.97], [7.423, 9.814, 20.058], [7.276, 4.788, 22.105], [0.274, 6.222, 23.632], [4.23, 0.922, 16.366], [3.774, 0.979, 23.632], [5.521, 3.378, 21.617], [5.522, 8.625, 21.632], [0.319, 2.119, 19.73], [7.2, 4.584, 19.935], [0.275, 0.978, 23.633], [0.277, 3.416, 23.572], [7.422, 7.114, 19.628], [2.024, 7.369, 23.21], [3.774, 4.106, 19.894], [7.28, 6.222, 23.635], [9.024, 0.645, 21.824], [5.526, 0.65, 21.821], [9.02, 4.478, 18.112], [8.945, 6.918, 17.302], [5.264, 1.661, 18.403], [0.249, 9.826, 19.855], [9.025, 5.9, 21.817], [9.022, 8.622, 21.63], [3.774, 6.223, 23.63], [5.658, 3.299, 19.591], [7.273, 10.036, 22.117], [5.524, 2.126, 23.202], [-0.129, 9.608, 16.804], [3.81, 0.122, 18.195], [9.108, 1.319, 18.194], [3.844, 1.259, 13.916], [2.025, 2.126, 23.201], [3.644, 9.79, 20.038], [2.023, 5.902, 21.816], [7.074, 1.842, 16.412], [5.55, 9.573, 18.181], [0.522, 0.588, 18.29], [7.274, 0.977, 23.636], [9.026, 7.368, 23.21], [0.274, 8.663, 23.586], [5.526, 7.371, 23.212], [3.613, 7.202, 19.606], [7.269, 8.662, 23.588], [8.221, 9.301, 17.822], [7.364, 4.55, 15.624], [6.686, 7.74, 14.152], [8.543, 2.576, 13.925], [8.87, 8.531, 16.324], [2.08, 3.94, 13.046], [1.161, 8.623, 16.05], [5.349, 2.426, 16.653], [3.001, 7.319, 12.312], [1.333, 4.034, 17.436], [6.006, 3.952, 17.75], [8.238, 3.033, 15.556], [6.491, 5.365, 12.745], [1.307, 7.072, 16.872], [2.136, 9.491, 17.887], [9.868, 3.044, 16.137], [4.564, 3.533, 15.642], [7.67, 6.166, 11.773], [5.67, 8.144, 12.792], [2.424, 1.559, 18.654], [0.23, 7.27, 19.392], [2.858, 0.735, 15.188], [2.295, 9.547, 15.148]]}, "run_times": ["melt and quench of 2 cells with the learned potential PET-MAD, 64 runs (166 atoms): 2,075 to 5,449 s each on 4 vCPUs (AMD EPYC, Intel Xeon).", "r²SCAN relaxation, 128 runs (166 atoms): 101 to 726 s each on 16 vCPUs (AMD EPYC, Intel Xeon).", "HSE06 single point, 4 runs (166 atoms): 355 to 490 s each on 16 vCPUs (AMD EPYC)."]}